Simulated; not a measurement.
{"formula": "Cu2CdGeSeS3", "space_group": "Cm", "property": "point defect", "of": {"defect": "N on S's site", "site": ["S", "2a", 0.8914, 0, 0.7488]}, "method": {"name": "HSE06 supercell at one k-point, with the atoms held where r²SCAN left them after a search in PBEsol, and corrected for its size", "program": "VASP 6.6.1, with our DFT code for the band gap and the permittivities, and pydefect 0.10.1 for the correction"}, "notes": ["Charges from +1 to −1 were calculated, in a supercell of 48 atoms whose images lie 10.3 Å apart. There, at one mean-value k-point, away from Γ, VASP relaxed eleven defect structures with PBEsol, and then, with r²SCAN, the best at each charge that the defect held. A relaxation stops, often at its first step in the second functional, once it is predicted to gain under 4 meV more in the first or 8 meV in the second, and that gain is counted. One that runs out of steps may have up to 50 meV left. The size correction (after Kumagai and Oba) uses a static permittivity of 11.4 to 11.7 by axis. Of two sites it is on the one that is lowest at a charge of −1, by 0.06 eV in PBEsol. Its other charges were started only there, and on another site its levels may differ.", "Only the nearest neighbours are listed, so longer bonds may be left out.", "The remaining notes are on the crystal's structure and ground state.", "r²SCAN puts Cu's and Ag's filled d levels too high, so such a compound's gap is typically 0.6 to 1.1 eV too narrow, and can close."], "caution": "Some of these results are doubtful; see the notes after them.", "values": {"host_band_gap_eV": 1.41, "stable_charges": [0, -1], "transition_levels": [{"charges": "0/-1", "above_valence_band_eV": null, "below_conduction_band_eV": null}]}, "structure": {"cell": {"a": 7.872, "b": 7.862, "c": 6.581, "beta": 126.17}, "sites": [["Cu", "4b", 0, 0.2353, 0], ["Cd", "2a", 0.4909, 0, 0.4775], ["Ge", "2a", 0.9838, 0, 0.4829], ["Se", "2a", 0.3571, 0, 0.762], ["S", "2a", 0.8914, 0, 0.7488], ["S", "4b", 0.3561, 0.2743, 0.2184]], "relaxed_in": "r²SCAN", "starting_structure": "a calculated one from the Open Quantum Materials Database"}, "ground_state": {"method": "r²SCAN", "program": "our DFT code", "energy_above_hull_meV_per_atom": 14, "magnetic_order": "none"}, "notes_on_the_results": {"notes": ["VASP then ran HSE06 on two of the defect's structures and on the perfect cell, with the atoms held. Those are the states that were stable in r²SCAN or might become so, and the hybrid hasn't tested any other charge. The valence-band top is the perfect cell's highest level, moved by r²SCAN's step from its k-point to the true top, and the gap of 1.4 eV is HSE06's by our DFT code.", "A carrier that is widely spread in r²SCAN isn't shown to be localised in the hybrid. In so small a cell its exchange with itself and the size correction then make its level too deep, so that isn't settled. In our tests such acceptors came out 0.15 to 0.35 eV deeper than measured.", "As the Fermi level rises through the gap, the defect's charge goes from 0 to −1. (0/−1) isn't settled, and came out 0.49 eV above the valence-band top and 0.92 eV below the conduction-band bottom. No positive state was found to be stable in the gap.", "Counting from the valence-band top, the study from r²SCAN's energies, in the same gap, has (0/−1) at 0.12 eV.", "At a charge of −1, it has 1 Ge at 1.82 Å, 2 Cu at 1.97 Å and 1 Cd at 2.20 Å, where S had 1 Ge at 2.26 Å, 2 Cu at 2.28 Å and 1 Cd at 2.55 Å. At a charge of 0, with one unpaired electron and 71% of the atoms' spin on two Cu and one N, it has 1 Ge at 1.84 Å, 2 Cu at 1.96 Å and 1 Cd at 2.21 Å, where S had 1 Ge at 2.26 Å, 2 Cu at 2.28 Å and 1 Cd at 2.55 Å."], "on_the_method": {"known_error": "Only two deep acceptors' levels were checked, which were 0.06 and 0.13 eV deeper than measured."}}, "run_times": {"this_property": ["Our DFT code, r²SCAN single point (8 atoms, 60 k-points): 10 s on 4 vCPUs (Intel Xeon 6975P-C).", "Our DFT code, HSE06 single point with band energies (8 atoms, 100 k-points, bands at 2 k-points): 41 s on 16 vCPUs (AMD EPYC).", "Our DFT code, r²SCAN single point with band energies (8 atoms, 128 k-points, bands at 4 k-points): 9 s on 4 vCPUs (AMD EPYC).", "Our DFT code, r²SCAN DFPT Γ-point phonons, permittivity and Born charges with their ground state (8 atoms, 245 k-points, further k-points of its own for the field's response): 5.5 min on 4 vCPUs (AMD EPYC 9R45).", "pydefect, finite-size charge corrections, 11 runs: 2 s each on 4 vCPUs (AMD EPYC), summing to 22 s.", "Its runs, timed or not, include those on the perfect crystal, and the semilocal search for the defect's structures."]}}